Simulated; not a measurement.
{"property": "XPS core-level shifts at a defect", "host": "α-Al₂O₃", "formula": "Al2O3", "space_group": "R-3c", "defect": "Hf on a site of Al next to Hf on a site of Al", "symbol": "Hf_Al–Hf_Al(-2)", "charge": -2, "series": ["Core-level shifts of Hf in α-Al₂O₃", "Core-level shifts of the host's atoms around a guest on a site of Al next to Hf on a site of Al in α-Al₂O₃"], "method": "Every value is calculated by DFT, and not measured, in the plane-wave PAW program VASP 6.6.1. The cell has 190 sites, on a lattice from r²SCAN in our DFT code, with one mean-value k-point, a cutoff of 410 eV and the PAW files Al_GW, Hf_sv_GW and O. The start is the lowest state of this charge in an earlier search of many sites, shapes and spins, in r²SCAN and HSE06. Its relaxation is in the meta-GGA r²SCAN, as a closed shell. That state's bonds, charges and core levels are used to choose at most three atoms, within 5.5 Å of the defect. On that structure, r²SCAN, the screened hybrid HSE06 and the GGA PBEsol give each one's binding energy as the difference of two total energies (ΔSCF), without and with a whole core hole. Its electron leaves the cell, the valence electrons relax, and the atoms and the other core electrons are held. The hole has no spin, and there is no spin–orbit coupling. Such an energy holds a constant of the PAW file, so only its shift is given, from a reference in the same supercell. Our own code aligns each cell with the perfect one by its far atoms' core levels, and takes out the potential of a charged defect's images, as Kumagai and Oba's point charges (Phys. Rev. B 89, 195205) in the crystal's calculated static permittivity. Bader charges are from critic2, with the smooth valence density summed in the whole density's basins, so they can differ from all-electron ones. The warm-ups start from neutral atoms' density, which in a charged cell draws a harmless warning from VASP's mixer (BRMIX).", "definitions": "A positive shift is to a higher binding energy. It's that between two peaks of one sample, with one Fermi level, in the limit of few defects. A defect that moves the Fermi level also moves all the peaks together, which isn't counted. A charged defect's own potential is counted, with no screening by free carriers or by a nearby defect of the other sign. The initial-state part is from the Kohn–Sham core level in the ground state, and the screening part is the rest, which is negative where the electrons screen the hole better than at the reference. The final state is the one that an SCF with a closed shell reached, and there are no satellites, widths or intensities. Few atoms lie beside a dilute defect, so a shift doesn't show that its peak could be seen. A small v is a vacancy.", "lab_check": "This method missed its lab check, whose mark was a mean miss of 25%. On 36 shifts of a host's atom with one or two known bonds changed, r²SCAN's mean miss was 0.63 eV, or 56% of the measured shifts' mean size (59% in HSE06 and 52% in PBEsol). Of the 34 that were measured at 0.3 eV or more, it gave 33 the right sign and 1 almost no shift, but it gave the smaller shift of Si–H in silicon the wrong sign. All are lines of O, C, Si, Ge or As, so no metal's line was checked, and none was measured at a lone defect in a bulk crystal. They are of the same bond at a surface, at an interface or in a film, where its strain, screening and charge differ. Our shift was too large in 13 of the 14 where our defect was charged (mostly O–H), and too small in 15 of the 22 where it was neutral. On 6 shifts between two forms of a guest, mostly in heavily doped or implanted samples, r²SCAN's mean miss was 2.55 eV (89%), with every sign right. Most of that miss is from two shifts in SiO₂ between forms of opposite charge, which it made about 2.5 times too large.", "known_error": "In our tests in r²SCAN, a cell about twice as large moved 35 shifts at 16 charged defects by a mean 0.02 eV (1.5% of their mean size) and at most 0.08, and 12 shifts at 6 neutral ones by a mean 0.04 eV (6%) and at most 0.15, at a deep defect in silicon. A cutoff of 600 eV with harder PAW files for the light elements moved 20 shifts by a mean 0.01 eV (0.7%). Like atoms' core levels in the perfect cells differ by up to 0.04 eV, and mostly by under 0.01, so a shift of under 0.1 eV means little. Searching 61 defects again, with three times the random moves, found a lower state at 7 of their 183 stable charges (4%).", "notes": ["In our tests on a few gas molecules, this PAW file for Hf, with its frozen core, made Hf 4f shifts from the HfO₂ molecule's line about 0.3 eV (19%) larger than all-electron ΔSCF's in PySCF."], "lines": [{"line": "Hf 4f", "atom": "Hf1", "which": "the defect's own Hf", "neighbours_in_r²SCAN": "6 O at 2.02 to 2.29 Å", "Bader_charge_in_r²SCAN_e": 1.69, "against": "the line of Hf_Al(+1) in the same crystal", "note": "With the hole the far atoms feel only part of the charge that they do of a hole in the perfect crystal (64% in r²SCAN, 65% in HSE06 and 67% in PBEsol). So some charge may have fallen towards that hole, or another final state may lie close by, and this shift is less sure.", "shift_eV": {"r²SCAN": -4.94, "HSE06": -5.04, "PBEsol": -4.54}, "agreement_between_methods": "The three methods agree on the sign. They span 0.50 eV, or 10% of their mean size.", "parts_in_r²SCAN_eV": {"initial_state": -4.14, "screening": -0.8}, "alignment_and_images_included_in_r²SCAN_eV": -0.9, "reference_sites_in_r²SCAN": [{"neighbours": "6 O at 1.97 to 2.12 Å", "Bader_charge_e": 2.6}]}, {"line": "Hf 4f", "atom": "Hf2", "which": "the defect's own Hf", "neighbours_in_r²SCAN": "6 O at 2.02 to 2.27 Å", "Bader_charge_in_r²SCAN_e": 1.82, "against": "the line of Hf_Al(+1) in the same crystal", "note": "With the hole the far atoms feel only part of the charge that they do of a hole in the perfect crystal (60% in r²SCAN, 59% in HSE06 and 62% in PBEsol). So some charge may have fallen towards that hole, or another final state may lie close by, and this shift is less sure.", "shift_eV": {"r²SCAN": -4.64, "HSE06": -4.71, "PBEsol": -4.3}, "agreement_between_methods": "The three methods agree on the sign. They span 0.41 eV, or 9% of their mean size.", "parts_in_r²SCAN_eV": {"initial_state": -3.79, "screening": -0.85}, "alignment_and_images_included_in_r²SCAN_eV": -0.9, "reference_sites_in_r²SCAN": [{"neighbours": "6 O at 1.97 to 2.12 Å", "Bader_charge_e": 2.6}]}, {"line": "O 1s", "atom": "O3", "which": "the O whose bonds the defect changes most, or one of several such, which is on or near a site of its own, 2.0 Å from the nearest part of the defect", "neighbours_in_r²SCAN": "2 Al at 1.72 to 1.84 Å and 2 Hf at 2.02 Å", "Bader_charge_in_r²SCAN_e": -1.51, "against": "the line of O in the perfect crystal", "shift_eV": {"r²SCAN": -1.54, "HSE06": -1.48, "PBEsol": -1.42}, "agreement_between_methods": "The three methods agree on the sign. They span 0.12 eV, or 8% of their mean size.", "parts_in_r²SCAN_eV": {"initial_state": -1.28, "screening": -0.26}, "alignment_and_images_included_in_r²SCAN_eV": -0.47, "reference_sites_in_r²SCAN": [{"neighbours": "4 Al at 1.86 to 1.97 Å", "Bader_charge_e": -1.67}]}], "structure_in_r²SCAN": {"shape": "One Hf lies on a 6-fold site of Al, with 6 O at 2.02 to 2.29 Å. One Hf lies on a 6-fold site of Al, with 6 O at 2.02 to 2.27 Å. Those two atoms are 2.76 Å apart. Of the host's other atoms, these have drawn apart: O–Al from 1.97 to 2.77 Å, Al–O from 1.97 to 2.78 Å and Al–O from 1.97 to 2.61 Å.", "largest_force_eV_per_Å": 0.03, "triplet_above_the_closed_shell_at_this_structure_and_k_point_eV": 0.55, "nearest_and_most_shifted_atoms": {"columns": "atom, x, y and z (Å from the defect's middle), Bader charge (e), and initial-state shift (eV; Al 2p, Hf 4f and O 1s) from its own site in the perfect crystal, or for one of the defect's own atoms from its reference", "rows": ["Hf1 -0.024 1.200 -0.682 +1.69 -4.14", "Hf2 0.025 -1.200 0.682 +1.82 -3.79", "O3 -1.437 -0.180 -0.264 -1.51 -1.28", "O4 1.947 -1.337 -0.090 -1.61 -0.89", "O5 1.980 1.277 -0.093 -1.61 -0.94", "O6 -0.872 3.012 -0.007 -1.61 -0.75", "O7 -0.832 -2.974 -0.142 -1.61 -0.72", "O8 1.014 -0.238 2.337 -1.64 -0.85", "O9 -1.576 -1.328 2.150 -1.62 -0.74", "O10 0.788 0.014 -2.326 -1.62 -0.61", "O11 0.738 -2.740 2.183 -1.62 -0.91", "O12 -1.569 1.318 -2.342 -1.63 -0.75", "O13 0.733 2.647 -2.293 -1.63 -0.78", "Al14 -0.053 1.211 2.081 +1.74 -1.54", "Al15 0.019 -1.387 3.501 +2.51 -0.66", "Al16 2.531 -0.007 1.239 +2.51 -0.58", "O17 -3.341 -1.376 -0.113 -1.66 -1.12", "O18 -0.768 0.030 4.298 -1.65 -1.29", "O19 1.522 1.363 4.368 -1.65 -1.58", "O20 -0.787 2.658 4.321 -1.65 -1.44", "Al21 -0.014 1.345 5.412 +2.51 -1.08"]}, "references": {"Hf_Al(+1)": "One Hf lies on a 6-fold site of Al, with 6 O at 1.97 to 2.12 Å."}, "primitive_cell_Å": ["-4.7596 0.0000 0.0000", "2.3798 -4.1219 0.0000", "-2.3798 1.3740 4.3321"], "supercell_matrix": [[-2, -3, -1], [0, 2, -1], [3, 0, -1]], "nearest_image_Å": 12.7}, "run_times": ["r²SCAN relaxation in VASP, with core levels and a triplet's single point, 2 runs (190 atoms): 558 to 695 s each on 16 vCPUs (AMD EPYC).", "r²SCAN relaxation of the perfect cell in VASP, with core levels and Bader charges (190 atoms): 284 s on 16 vCPUs (AMD EPYC).", "r²SCAN single point in VASP, and its Bader charges in critic2, 3 runs (190 atoms): 170 to 267 s each on 16 vCPUs (AMD EPYC).", "r²SCAN single points without a core hole and with each, in VASP, from a semilocal warm-up, 3 runs (190 atoms): 305 to 820 s each on 16 vCPUs (AMD EPYC, Intel Xeon).", "HSE06 single point without a core hole, in VASP, from a semilocal warm-up, 3 runs (190 atoms): 979 to 1,500 s each on 16 vCPUs (AMD EPYC).", "HSE06 single point with a core hole, in VASP, from a semilocal warm-up, 5 runs (190 atoms): 787 to 1,509 s each on 16 vCPUs (AMD EPYC, Intel Xeon).", "PBEsol single points without a core hole and with each, in VASP, from a semilocal warm-up, 3 runs (190 atoms): 247 to 584 s each on 16 vCPUs (AMD EPYC, Intel Xeon).", "PBEsol single point without a core hole, in VASP, from a semilocal warm-up (190 atoms): 63 s on 16 vCPUs (Intel Xeon)."]}